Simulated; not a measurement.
{"formula": "Tm2OS2", "space_group": "P2_1/c", "property": "infrared spectrum", "method": {"name": "r²SCAN, from the harmonic vibrations at Γ and the Born charges", "program": "our DFT code", "known_error": "In our tests of r²SCAN on 200 measured infrared and Raman lines of 41 crystals, half of the frequencies were within 1.6% and nine in ten within 7%, soft ones worst, but no intensity was compared with a measurement; none of those tests used our PAW files with 4f in the core."}, "notes": ["By symmetry, the optical modes are 15Ag + 15Bg, seen in Raman spectra alone; and 14Au + 13Bu, seen in infrared spectra alone.", "Only a few kinds of bond are examined in naming a mode's motion, so it may also stretch others.", "The lines are at their harmonic, transverse frequencies. Stability away from Γ wasn't calculated. Intensities are areas, averaged over directions and for a mole of the formula as it's written. A relative one has the largest as 100, and is null where symmetry forbids the line. Brackets give the direction of the field that is absorbed. Only the main shares of the kinetic energy are given.", "The remaining notes are on the crystal's structure and ground state.", "Tm is calculated as trivalent, with its 4f electrons held in the core, so their moment and levels are left out. Its PAW file is pslibrary's, regenerated with an added f projector that was set by agreement with VASP.", "Tm's empty 4f level may really lie below the conduction band, and narrow the gap.", "The gap in r²SCAN is usually too narrow, unless a real 4f level lies inside it."], "caution": "Some of these results are doubtful; see the notes after them.", "values": {"infrared_active_lines": 27, "strongest_line_cm-1": 411, "its_intensity_km_per_mol": 365, "total_intensity_km_per_mol": 3129, "highest_polar_longitudinal_frequency_cm-1": 513, "lines": [{"frequency_cm-1": 66, "symmetry": "Au (∥ b)", "relative_intensity": 0, "raman_active": false, "kinetic_energy": "Tm 88%"}, {"frequency_cm-1": 67, "symmetry": "Ag", "relative_intensity": null, "raman_active": true, "kinetic_energy": "Tm 88%"}, {"frequency_cm-1": 78, "symmetry": "Bg", "relative_intensity": null, "raman_active": true, "kinetic_energy": "Tm 96%"}, {"frequency_cm-1": 79, "symmetry": "Ag", "relative_intensity": null, "raman_active": true, "kinetic_energy": "Tm 97%"}, {"frequency_cm-1": 82, "symmetry": "Bu (⊥ b)", "relative_intensity": 2, "raman_active": false, "kinetic_energy": "Tm 91%"}, {"frequency_cm-1": 94, "symmetry": "Au (∥ b)", "relative_intensity": 0, "raman_active": false, "kinetic_energy": "Tm 97%"}, {"frequency_cm-1": 95, "symmetry": "Bg", "relative_intensity": null, "raman_active": true, "kinetic_energy": "Tm 96%"}, {"frequency_cm-1": 101, "symmetry": "Ag", "relative_intensity": null, "raman_active": true, "kinetic_energy": "Tm 92%"}, {"frequency_cm-1": 104, "symmetry": "Au (∥ b)", "relative_intensity": 1, "raman_active": false, "kinetic_energy": "Tm 93%"}, {"frequency_cm-1": 107, "symmetry": "Bg", "relative_intensity": null, "raman_active": true, "kinetic_energy": "Tm 94%"}, {"frequency_cm-1": 113, "symmetry": "Au (∥ b)", "relative_intensity": 0, "raman_active": false, "kinetic_energy": "Tm 98%"}, {"frequency_cm-1": 119, "symmetry": "Ag", "relative_intensity": null, "raman_active": true, "kinetic_energy": "Tm 93%"}, {"frequency_cm-1": 120, "symmetry": "Ag", "relative_intensity": null, "raman_active": true, "kinetic_energy": "Tm 98%"}, {"frequency_cm-1": 125, "symmetry": "Bu (⊥ b)", "relative_intensity": 1, "raman_active": false, "kinetic_energy": "Tm 95%"}, {"frequency_cm-1": 131, "symmetry": "Bg", "relative_intensity": null, "raman_active": true, "kinetic_energy": "Tm 97%"}, {"frequency_cm-1": 141, "symmetry": "Bu (⊥ b)", "relative_intensity": 33, "raman_active": false, "kinetic_energy": "Tm 61%, S 38%"}, {"frequency_cm-1": 142, "symmetry": "Ag", "relative_intensity": null, "raman_active": true, "kinetic_energy": "Tm 91%"}, {"frequency_cm-1": 152, "symmetry": "Bg", "relative_intensity": null, "raman_active": true, "kinetic_energy": "Tm 90%"}, {"frequency_cm-1": 155, "symmetry": "Bu (⊥ b)", "relative_intensity": 54, "raman_active": false, "kinetic_energy": "S 52%, Tm 47%"}, {"frequency_cm-1": 158, "symmetry": "Au (∥ b)", "relative_intensity": 0, "raman_active": false, "kinetic_energy": "Tm 98%"}, {"frequency_cm-1": 173, "symmetry": "Bu (⊥ b)", "relative_intensity": 6, "raman_active": false, "kinetic_energy": "Tm 90%"}, {"frequency_cm-1": 180, "symmetry": "Ag", "relative_intensity": null, "raman_active": true, "kinetic_energy": "S 80%, Tm 20%"}, {"frequency_cm-1": 185, "symmetry": "Au (∥ b)", "relative_intensity": 0, "raman_active": false, "kinetic_energy": "S 89%"}, {"frequency_cm-1": 192, "symmetry": "Bu (⊥ b)", "relative_intensity": 95, "raman_active": false, "kinetic_energy": "S 82%"}, {"frequency_cm-1": 196, "symmetry": "Ag", "relative_intensity": null, "raman_active": true, "kinetic_energy": "S 96%"}, {"frequency_cm-1": 196, "symmetry": "Bg", "relative_intensity": null, "raman_active": true, "kinetic_energy": "S 52%, Tm 46%"}, {"frequency_cm-1": 207, "symmetry": "Au (∥ b)", "relative_intensity": 87, "raman_active": false, "kinetic_energy": "S 89%"}, {"frequency_cm-1": 208, "symmetry": "Bg", "relative_intensity": null, "raman_active": true, "kinetic_energy": "S 63%, Tm 36%"}, {"frequency_cm-1": 214, "symmetry": "Bu (⊥ b)", "relative_intensity": 68, "raman_active": false, "kinetic_energy": "S 88%"}, {"frequency_cm-1": 225, "symmetry": "Au (∥ b)", "relative_intensity": 84, "raman_active": false, "kinetic_energy": "S 87%"}, {"frequency_cm-1": 226, "symmetry": "Bg", "relative_intensity": null, "raman_active": true, "kinetic_energy": "S 76%, Tm 22%"}, {"frequency_cm-1": 229, "symmetry": "Ag", "relative_intensity": null, "raman_active": true, "kinetic_energy": "S 93%"}, {"frequency_cm-1": 237, "symmetry": "Bu (⊥ b)", "relative_intensity": 35, "raman_active": false, "kinetic_energy": "S 87%"}, {"frequency_cm-1": 244, "symmetry": "Au (∥ b)", "relative_intensity": 6, "raman_active": false, "kinetic_energy": "S 93%"}, {"frequency_cm-1": 247, "symmetry": "Bu (⊥ b)", "relative_intensity": 42, "raman_active": false, "kinetic_energy": "S 92%"}, {"frequency_cm-1": 248, "symmetry": "Bg", "relative_intensity": null, "raman_active": true, "kinetic_energy": "S 87%"}, {"frequency_cm-1": 249, "symmetry": "Ag", "relative_intensity": null, "raman_active": true, "kinetic_energy": "S 96%"}, {"frequency_cm-1": 270, "symmetry": "Au (∥ b)", "relative_intensity": 0, "raman_active": false, "kinetic_energy": "S 92%"}, {"frequency_cm-1": 277, "symmetry": "Bg", "relative_intensity": null, "raman_active": true, "kinetic_energy": "S 93%"}, {"frequency_cm-1": 288, "symmetry": "Bu (⊥ b)", "relative_intensity": 6, "raman_active": false, "kinetic_energy": "S 90%"}, {"frequency_cm-1": 291, "symmetry": "Ag", "relative_intensity": null, "raman_active": true, "kinetic_energy": "S 90%"}, {"frequency_cm-1": 291, "symmetry": "Bg", "relative_intensity": null, "raman_active": true, "kinetic_energy": "S 92%"}, {"frequency_cm-1": 297, "symmetry": "Ag", "relative_intensity": null, "raman_active": true, "kinetic_energy": "S 97%"}, {"frequency_cm-1": 314, "symmetry": "Au (∥ b)", "relative_intensity": 12, "raman_active": false, "kinetic_energy": "S 86%"}, {"frequency_cm-1": 323, "symmetry": "Bg", "relative_intensity": null, "raman_active": true, "kinetic_energy": "S 92%"}, {"frequency_cm-1": 397, "symmetry": "Au (∥ b)", "relative_intensity": 53, "raman_active": false, "kinetic_energy": "O 86%", "motion": "stretches Tm–O"}, {"frequency_cm-1": 405, "symmetry": "Ag", "relative_intensity": null, "raman_active": true, "kinetic_energy": "O 95%", "motion": "stretches Tm–O"}, {"frequency_cm-1": 405, "symmetry": "Bg", "relative_intensity": null, "raman_active": true, "kinetic_energy": "O 88%", "motion": "stretches Tm–O"}, {"frequency_cm-1": 411, "symmetry": "Bu (⊥ b)", "relative_intensity": 100, "raman_active": false, "kinetic_energy": "O 90%", "motion": "stretches Tm–O"}, {"frequency_cm-1": 431, "symmetry": "Ag", "relative_intensity": null, "raman_active": true, "kinetic_energy": "O 90%", "motion": "stretches Tm–O"}, {"frequency_cm-1": 439, "symmetry": "Au (∥ b)", "relative_intensity": 41, "raman_active": false, "kinetic_energy": "O 88%", "motion": "stretches Tm–O"}, {"frequency_cm-1": 440, "symmetry": "Bg", "relative_intensity": null, "raman_active": true, "kinetic_energy": "O 88%", "motion": "stretches Tm–O"}, {"frequency_cm-1": 447, "symmetry": "Bu (⊥ b)", "relative_intensity": 99, "raman_active": false, "kinetic_energy": "O 90%", "motion": "stretches Tm–O"}, {"frequency_cm-1": 479, "symmetry": "Bu (⊥ b)", "relative_intensity": 21, "raman_active": false, "kinetic_energy": "O 93%", "motion": "stretches Tm–O"}, {"frequency_cm-1": 481, "symmetry": "Au (∥ b)", "relative_intensity": 11, "raman_active": false, "kinetic_energy": "O 93%", "motion": "stretches Tm–O"}, {"frequency_cm-1": 496, "symmetry": "Ag", "relative_intensity": null, "raman_active": true, "kinetic_energy": "O 96%", "motion": "stretches Tm–O"}, {"frequency_cm-1": 542, "symmetry": "Bg", "relative_intensity": null, "raman_active": true, "kinetic_energy": "O 98%", "motion": "stretches Tm–O"}]}, "structure": {"cell": {"a": 8.144, "b": 6.757, "c": 6.757, "beta": 99.61}, "sites": [["Tm", "4e", 0.0748, 0.1462, 0.3248], ["Tm", "4e", 0.3605, 0.5532, 0.2502], ["O", "4e", 0.1162, 0.0869, 0.65], ["S", "4e", 0.1813, 0.6309, 0.5802], ["S", "4e", 0.4246, 0.2226, 0.4693]], "relaxed_in": "r²SCAN", "starting_structure": "a calculated one from the Materials Project"}, "ground_state": {"method": "r²SCAN", "program": "our DFT code", "energy_above_hull_meV_per_atom": 19, "magnetic_order_without_4f_moments": "none"}, "notes_on_the_results": {"notes": ["The second strongest line, at 447 cm⁻¹, is 99% as strong as the strongest, so a small error could make them change places.", "The Born charges, as means over directions and each element's atoms, are 3.86 for Tm, −2.87 for O and −2.43 for S."]}, "run_times": {"this_property": ["Our DFT code, r²SCAN DFPT Γ-point phonons, permittivity and Born charges with their ground state (20 atoms, 30 k-points, 96-point k-mesh for the field's response in a reduced basis): 8.4 min on 16 vCPUs (Intel Xeon)."]}}